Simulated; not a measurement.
{"formula": "Ni2NbAl", "space_group": "Fm-3m", "property": "relaxed structure and ground state", "method": {"name": "OFR2", "program": "VASP 6.6.1", "in_general": "The crystal is relaxed with density functional theory in VASP, a plane-wave PAW code, using OFR2, a meta-GGA functional that takes the density's Laplacian in place of the orbitals' kinetic energy, with spin. DFT starts from a learned potential's guess (PET-MAD or PET-OMat) where that lies near the starting structure, and from the starting structure too where the guess goes far. A few collinear magnetic orders are tried wherever a moment survives, and the relaxation keeps the starting symmetry unless such an order lowers it. All this is at 0 K, for perfectly ordered crystals, without zero-point energy, spin–orbit coupling, a Hubbard U or long-range dispersion forces. VASP gives the energies, forces and stresses, and our own optimiser moves the atoms and the cell, with the stress corrected for the finite cutoff. In our tests 14 of 17 magnets with up to four atoms gave a result, for 4 to 38 core-hours each, and most larger ones hadn't after three hours on 16 CPUs. Its stress missed its energy's slope by enough to move the volumes of elemental H, Mn and Fe by 4 to 5%, and its forces on Zr were noisy by up to 0.08 eV/Å. Two elements that it doesn't take here converged in it to energies that seem too low by over 0.1 eV per atom, and a compound could do the same.", "caveats": ["In our tests this functional took one or more elements, which it isn't run on, to energies that seem too low by over 0.1 eV per atom. A compound could do the same."]}, "values": {"volume_Å3_per_atom": 13.05, "density_g_per_cm3": 7.55, "formation_energy_eV_per_atom": -0.447, "band_gap_eV": 0.0, "magnetic_order": "none"}, "structure": {"cell": {"a": 5.933}, "sites": [["Ni", "8c", 0.25, 0.25, 0.25], ["Nb", "4a", 0, 0, 0], ["Al", "4b", 0.5, 0.5, 0.5]], "relaxed_in": "OFR2", "starting_structure": "a calculated one from the Materials Project", "before_relaxation": {"space_group": "Fm-3m", "cell": {"a": 5.961}, "sites": [["Ni", "8c", 0.25, 0.25, 0.25], ["Nb", "4a", 0, 0, 0], ["Al", "4b", 0.5, 0.5, 0.5]]}}, "notes_on_the_results": {"notes": ["Relaxed Ni₂NbAl: space group Fm-3m, 4 atoms in the primitive cell, 13.05 Å³ per atom, 7.55 g/cm³", "Neighbours: Ni has 4 Nb at 2.57 Å, 4 Al at 2.57 Å and 6 Ni at 2.97 Å. Nb has 8 Ni at 2.57 Å and 6 Al at 2.97 Å. Al has 8 Ni at 2.57 Å and 6 Nb at 2.97 Å.", "Formation energy: −0.447 eV per atom, from ferromagnetic fcc Ni (space group Fm-3m), bcc Nb (space group Im-3m) and fcc Al (space group Fm-3m).", "Magnetism: no moments. No lower state came from starting with parallel or opposed spins.", "Band gap (OFR2): none, so it is a metal. The density of states at the Fermi level, averaged over about 0.1 eV, is 0.57 per eV per atom."]}, "run_times": {"this_calculation": ["VASP, OFR2 single point, 10 runs (light settings): from 2.5 min (4 atoms, 8×8×8 k-mesh) to 26 min (8 atoms, 256 k-points, spin-polarised) on 4 vCPUs, summing to 2.2 h.", "The learned potential PET-OMat, finite-difference Hessian to precondition DFT's relaxation, 2 runs (4 atoms): 8 to 13 s each on 4 vCPUs.", "VASP, OFR2 relaxation (4 atoms, 7×7×7 k-mesh, 3 steps): 5.1 min on 4 vCPUs (Intel Xeon).", "VASP, OFR2 relaxation (4 atoms, 13×13×13 k-mesh, 3 steps): 10 min on 16 vCPUs (AMD EPYC).", "VASP, OFR2 single point, with its SCF unconverged, 3 runs (4 atoms, light settings): from 4.1 min (432 k-points, spin-polarised) to 4.9 min (8×8×8 k-mesh) on 4 vCPUs, summing to 13 min.", "VASP, check of an input that wasn't run, unfinished, 2 runs: 1 to 2 s each on 4 vCPUs (Intel Xeon).", "VASP, OFR2 single point with band energies (4 atoms, 1,024 k-points, bands at 83 k-points): 7.9 min on 4 vCPUs (AMD EPYC).", "Together these used 13 vCPU-hours."]}}